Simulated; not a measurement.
{"formula": "Na6TlSb4", "space_group": "C2/c", "property": "orbital make-up of the electronic states", "method": {"name": "r²SCAN+rVV10, with Löwdin's projections of the states", "program": "our DFT code", "known_error": "In our tests on 61 crystals, our DFT code and VASP agreed within 0.05 eV on a centre and 1 point on a share nine times in ten, but another choice of orbitals often changes a share by 10 to 60% of itself, and typically moves a centre by 0.1 eV, or by 0.3 for an early metal's d and 0.7 for a metal's p."}, "notes": ["Our DFT code projects the states on free atoms' orbitals, made orthogonal by Löwdin's method, and our own script averages over energy, so counts and shares are approximate.", "A shell's centre is the mean energy of the middle 80% of its filled states, over all its element's atoms, and its marks are the means around their 10% and 90% points. Its count includes its share of the bonds, so a formally empty shell has one too.", "Energies are from the Fermi level, and states are counted down to −17 eV. A shell may have gaps between its marks, so its centre is a mean and needn't be a level. Weight in a distant band can pull a mark far out, and the centre too.", "Densities of states are of both spins, and are converged to about 5%, except beside narrow peaks and in dips. Those at the Fermi level are averaged over about 0.1 eV, so beside a steep edge they take in its tail.", "The rest of the states lies in shells that aren't named, such as most elements' outer s, or in no orbital, as between the atoms. Most metals' empty p shells aren't projected on, so their neighbours' counts and shares take in part of that weight.", "These states are calculated without spin–orbit coupling, which would split Sb 5p and Tl 6p."], "caution": "The crystal's structure or ground state is in some doubt; see the notes after the results.", "structure": {"cell": {"a": 14.646, "b": 10.596, "c": 17.663, "beta": 113.22}, "sites": [["Na", "8f", 0.0219, 0.1199, 0.0679], ["Na", "8f", 0.077, 0.3522, 0.5973], ["Na", "8f", 0.1101, 0.3648, 0.2308], ["Na", "8f", 0.1191, 0.1146, 0.7437], ["Na", "8f", 0.1905, 0.3344, 0.0491], ["Na", "8f", 0.1929, 0.1268, 0.4003], ["Tl", "8f", 0.0856, 0.3698, 0.8288], ["Sb", "8f", 0.0851, 0.1322, 0.915], ["Sb", "8f", 0.1031, 0.3929, 0.4296], ["Sb", "8f", 0.2078, 0.0929, 0.5965], ["Sb", "8f", 0.2385, 0.117, 0.2206]], "relaxed_in": "r²SCAN+rVV10", "starting_structure": "a measured one from the Crystallography Open Database"}, "values": {"filled_shells": {"Tl 6s": {"electrons_per_atom": 1.5, "centre_eV": -6.72, "lower_mark_eV": -10.0, "upper_mark_eV": -2.7}, "Tl 6p": {"electrons_per_atom": 1.9, "centre_eV": null, "lower_mark_eV": null, "upper_mark_eV": -1.0}, "Sb 5s": {"electrons_per_atom": 1.7, "centre_eV": -9.0, "lower_mark_eV": -10.7, "upper_mark_eV": -5.7}, "Sb 5p": {"electrons_per_atom": 4.0, "centre_eV": -2.17, "lower_mark_eV": -4.4, "upper_mark_eV": -0.8}}, "states_at_the_fermi_level_per_eV_per_atom": 0.062, "mean_states_per_eV_per_atom_in_ranges_from_the_fermi_level": {"−1.5 to 0 eV": 0.39, "−0.3 to 0 eV": 0.16, "0 to 0.3 eV": 0.12, "0 to 1.5 eV": 0.31}, "shares_at_the_fermi_level_percent": {"Sb 5p": 69, "Tl 6p": 8, "Sb 5s": 6, "Tl 6s": 4, "the rest": 13}, "states_at_the_fermi_level_per_eV_per_atom_of_its_element": {"Tl 6s": 0.026, "Tl 6p": 0.057, "Sb 5s": 0.01, "Sb 5p": 0.12}}, "ground_state": {"method": "r²SCAN+rVV10", "program": "our DFT code", "energy_above_hull_meV_per_atom": 61, "magnetic_order": "none"}, "notes_on_the_results": {"notes": ["Part of Tl 6p lies far down, among the s bands, which pull its lower mark down to −9.4 eV, and can pull its centre too, which comes out at −3.83 eV, so neither is given as a value.", "Within 1.5 eV of the Fermi level the density of states, per eV and atom and averaged over about 0.1 eV, is highest (0.78) at −1.35 eV. It stays above half of that from −2.88 to −0.98 eV, which reaches beyond those 1.5 eV. Within 1.5 eV of the Fermi level it is lowest (0.061) at +0.05 eV.", "The remaining notes are on the crystal's structure and ground state.", "The crystal's relaxation moved far from the starting structure.", "The ground state's bands, in r²SCAN+rVV10, touch or overlap only slightly, and that functional can close a real gap."]}, "run_times": {"this_property": ["Our DFT code, r²SCAN+rVV10 single point with density of states (44 atoms, 5×5×5 k-mesh, 8×8×8 k-mesh for the density of states): 12 min on 16 vCPUs (AMD EPYC)."]}}